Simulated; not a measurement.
{"fragment": "CH3NCN", "formula": "C2H3N2", "face": "CoSi₂(111)", "about": "Part of a network of reactions for the thermal atomic layer deposition of CoSi2 on itself. The slab was cut from the crystal at rev-vdW-DF2's lattice (a = 5.349 Å), and is 10.7 Å thick, with its lowest 50% of atoms held and Si outermost. In rev-vdW-DF2 it had the lowest surface energy of 18 endings of 9 low-index faces that aren't polar, each in its smallest cell, at chemical potentials midway between those of the film's equilibria with its two neighbouring solids. In rev-vdW-DF2's tests of this slab with Cl, CO and an adatom, a finer k-mesh than the energies' moved an energy of adsorption by up to 0.02 eV (1.6%), a wider cell (where the site was the same) by 0.01 eV (1.2%), and more held layers by 0.09 eV (7.5%), where the percentages are of those energies' mean size.", "method": "Plane-wave PAW DFT. rev-vdW-DF2 made the structures and vibrations, from starts that learned potentials proposed, and r²SCAN+rVV10, optB88-vdW and RPBE are single points on those structures. optB88-vdW is close kin to rev-vdW-DF2, so their agreement shows little, and RPBE has no dispersion, so it binds large fragments too weakly. A star marks what is adsorbed. Each fragment is alone in its cell on a clean face, where a film that grows is crowded and rough. Energies are electronic, with no zero-point energy unless they say so. The slab is Co36Si72, with its lowest 54 atoms held, in a cell of 1.12 nm² by 27.5 Å, with a dipole correction. Its k-mesh is 2×2 shifted for structures and 3×3 shifted for energies, which are extrapolated from a Gaussian smearing of 0.2 eV. Each energy had a search for lower electronic states. rev-vdW-DF2's also tested for a magnet, and the other methods have spin only where it found one. Free molecules and solids were relaxed in rev-vdW-DF2 too, in cells and meshes of their own, and each method has one cutoff for them and the slab. Atoms count as bonded within 1.22 times the sum of their covalent radii plus 0.1 Å, and hollows of different stacking aren't told apart. Wavenumbers are with the slab held still, so by the reduced mass the stretch of a bond to one of its atoms is too low, by up to about half where that atom is much the lighter.", "search": "The learned potential PET-MAD relaxed 112 starts, which were made by docking it at random sites. It then tried 64 changes to the lowest. Another learned potential relaxed 144 more starts. DFT relaxed 3 of the proposed structures.", "known_errors": ["Against 9 binding energies of H, O and small molecules on Ru, Rh and Ir, derived from measurements, the mean absolute error was 0.33 eV (29% of the mean size) in rev-vdW-DF2, 0.49 (43%) in r²SCAN+rVV10, 0.33 (29%) in optB88-vdW and 0.29 (25%) in RPBE. In rev-vdW-DF2, all of them were too strong. RPBE's error is mostly that of NH₃ and two alkanes, which it binds too weakly or not at all. In rev-vdW-DF2, 7 differences between them of over 0.2 eV (0.61 on average) were 25% off, and 100% had the right sign. So rev-vdW-DF2 missed our pass mark (0.2 eV and 25%, with differences under 50% off and 85% right in sign). Trends between faces are barely tested. No measured case had a halogen, a precursor or a large ligand, or was on Mo or a compound.", "A random 75 early fragments were searched again, about three times as hard and from another seed. In rev-vdW-DF2 that found a state over 0.1 eV lower (3% of a mean formation energy) in 6 of them, by at most 0.8 eV. The larger ones among them had had about 50 to 65 starts on PET-MAD, where later ones have 112."], "formation_energy_eV": {"reaction": "2 CH4(g) + 2 NH3(g) → CH3NCN* + 5.5 H2(g)", "rev-vdW-DF2": 3.14, "r²SCAN+rVV10": 3.41, "optB88-vdW": 3.07, "RPBE": 4.26, "range": "1.19 eV, 34% of their mean size (0.34 eV without RPBE)", "signs": "agree"}, "in_rev-vdW-DF2": {"bonded": "N to 1 Si; C to 1 Co and 1 Si; N to 1 Co and 1 Si", "bonds_to_the_slab_Å": {"N5–Si(s)": [1.86], "C6–Co(s)": [1.9], "C6–Si(s)": [2.2], "N7–Si(s)": [1.79], "N7–Co(s)": [2.17]}, "own_bonds_Å": {"C1–H2": 1.1, "C1–H3": 1.1, "C1–H4": 1.1, "C1–N5": 1.46, "N5–C6": 1.31, "C6–N7": 1.28}, "bader_charge_e": -1.42, "bader_charges_e": {"C1": 0.33, "H2": 0.04, "H3": 0.04, "H4": 0.04, "N5": -1.4, "C6": 0.97, "N7": -1.44}, "work_function_eV": {"clean": 5.15, "with_it": 4.5}, "d_band_centre_of_the_bonded_atoms_when_clean_eV": -1.26, "largest_move_of_a_slab_atom_Å": 0.24, "poses_and_their_eV_above_it_on_the_structures_mesh": [["N to 1 Si; C to 1 Co and 1 Si; N to 1 Co and 1 Si", 0.0], ["N to 1 Si (×2); C to 1 Co and 2 Si", 0.11], ["N to 1 Co and 1 Si", 0.31]], "structure_Å": "C1 0.00 0.00 3.04; H2 1.00 0.39 2.79; H3 0.11 -0.94 3.60; H4 -0.54 0.74 3.64; N5 -0.74 -0.26 1.80; C6 -1.67 0.49 1.28; N7 -2.43 1.52 1.39; Si(s) -0.33 -0.76 0.06; Co(s) -2.36 0.43 -0.49; Si(s) -2.38 2.80 0.14"}, "run_times": ["a search for a fragment's poses with the learned potential PET-MAD (115 atoms): 1,055 s on 16 vCPUs (AMD EPYC).", "relaxations with a learned potential, and not DFT (115 atoms): 16 s on one shared H100.", "rev-vdW-DF2 relaxation of a slab, 4 runs (108 to 115 atoms): 32 to 385 s each on 16 vCPUs (AMD EPYC).", "rev-vdW-DF2 single point on a slab, with a search for lower electronic states, 3 runs (108 to 115 atoms): 19 to 629 s each on 16 vCPUs (AMD EPYC).", "r²SCAN+rVV10 single point on a slab, with a search for lower electronic states, 2 runs (108 to 115 atoms): 115 to 582 s each on 16 vCPUs (AMD EPYC, Intel Xeon).", "optB88-vdW single point on a slab, with a search for lower electronic states, 2 runs (108 to 115 atoms): 45 to 62 s each on 16 vCPUs (AMD EPYC).", "RPBE single point on a slab, with a search for lower electronic states, 2 runs (108 to 115 atoms): 34 to 60 s each on 16 vCPUs (AMD EPYC).", "rev-vdW-DF2 force constants of an adsorbate by finite differences in the DFT code, 2 runs (115 atoms): 422 to 705 s each on 16 vCPUs (AMD EPYC)."]}